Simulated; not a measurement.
{"formula": "Na2CaMgBi2", "space_group": "Pmc2_1", "property": "relaxed structure and formation energy", "method": {"name": "r²SCAN+rVV10", "program": "dft"}, "notes": ["A learned potential took the relaxation's first steps, and DFT finished it. No distortion of lower symmetry was looked for, except any that an order of spins or orbitals brings, so the crystal may be unstable against one.", "The values with spin–orbit coupling rest on a further run, with no atom moved. All the others leave it out. In our tests on four compounds of Pb, formation energies lay 0.12 eV per atom below measured enthalpies on average without the coupling, and 0.03 below with it.", "The hull is built from a list of measured and predicted phases of these elements, in the same method. Most of those were relaxed by a learned potential and then loosely by DFT, which in a few left the potential's cell as it was.", "Without spin–orbit coupling, which lowers free atoms of Tl, Pb, Bi and Po, the cohesive energy is too high.", "A label such as Na1 counts that element's sites, in the structure's order.", "The formation energy is relative to bcc Na, fcc Ca, hcp Mg and rhombohedral Bi.", "Our list of phases has no other structure of this formula, so none was compared.", "Its two gaps alone don't show whether spin–orbit coupling has inverted the bands.", "Without spin–orbit coupling, the gap in r²SCAN+rVV10 of a compound of Pb, Bi or Po can be far wider than the real one, as it is in PbTe and Bi₂Te₃.", "With spin–orbit coupling a gap in r²SCAN+rVV10 is usually too narrow, unless the bands are inverted, so it needn't be nearer the real one than the gap without."], "caution": "Some of these results are doubtful; see the notes after them.", "values": {"formation_energy_eV_per_atom": -0.703, "energy_above_hull_meV_per_atom": 0, "cohesive_energy_eV_per_atom": 2.6, "band_gap_eV": 0.61, "gap_is_direct": true, "least_direct_gap_eV": 0.61, "density_g_per_cm3": 5.03, "volume_Å3_per_atom": 29.04, "magnetic_order": "none", "formation_energy_with_spin_orbit_eV_per_atom": -0.683, "band_gap_with_spin_orbit_eV": 0.17, "least_direct_gap_with_spin_orbit_eV": 0.17, "dimensions_of_bonding": 3, "is_polar": true, "nearest_neighbours_Å": {"Mg–Bi": 2.9, "Na–Bi": 3.12, "Ca–Bi": 3.22}, "neighbours": {"Na1": "4 Bi (1 at 3.12 and 3 at 3.16 Å), 4 Na (2 at 3.56 and 2 at 3.61 Å), 2 Mg at 3.60 Å and 2 Ca at 3.74 and 3.84 Å", "Na2": "5 Bi (3 at 3.35 and 2 at 3.68 Å), 4 Na (2 at 3.56 and 2 at 3.61 Å) and 2 Mg at 3.73 and 3.74 Å", "Ca": "5 Bi (1 at 3.22, 2 at 3.34 and 2 at 3.35 Å), 4 Mg (2 at 3.52 and 2 at 3.79 Å) and 2 Na at 3.74 and 3.84 Å", "Mg": "4 Bi (2 at 2.90, 1 at 2.99 and 1 at 3.03 Å), 4 Ca (2 at 3.52 and 2 at 3.79 Å) and 4 Na (2 at 3.60, 1 at 3.73 and 1 at 3.74 Å)", "Bi1": "2 Mg at 2.90 Å, 6 Na at 3.12 to 3.68 Å and 1 Ca at 3.22 Å", "Bi2": "2 Mg at 2.99 and 3.03 Å, 3 Na (2 at 3.16 and 1 at 3.35 Å) and 4 Ca (2 at 3.34 and 2 at 3.35 Å)"}, "lowest_mixture_of_other_formulas": [{"formula": "NaCaBi", "space_group": "Pnma", "share_of_atoms": 0.5, "formation_energy_eV_per_atom": -0.839, "structure_is_by_analogy": true}, {"formula": "NaMgBi", "space_group": "P4/nmm", "share_of_atoms": 0.5, "formation_energy_eV_per_atom": -0.52, "structure_is_by_analogy": true}], "energy_above_that_mixture_meV_per_atom": -23}, "structure": {"cell": {"a": 4.781, "b": 9.22, "c": 7.907}, "sites": [["Na", "2a", 0, 0.1682, 0], ["Na", "2b", 0.5, 0.0806, 0.3183], ["Ca", "2a", 0, 0.4437, 0.3647], ["Mg", "2b", 0.5, 0.3126, 0.7042], ["Bi", "2a", 0, 0.159, 0.6007], ["Bi", "2b", 0.5, 0.381, 0.0794]], "relaxed_in": "r²SCAN+rVV10", "before_relaxation": {"source": "a calculated one, made by putting other elements into a structure from the Materials Project or the Crystallography Open Database and relaxing it with the learned potential PET-OMat", "space_group": "Pmc2_1", "cell": {"a": 4.85, "b": 9.36, "c": 7.994}, "sites": [["Na", "2a", 0, 0.1692, 0], ["Na", "2b", 0.5, 0.0844, 0.3205], ["Ca", "2a", 0, 0.4439, 0.3653], ["Mg", "2b", 0.5, 0.3133, 0.7043], ["Bi", "2a", 0, 0.1592, 0.5999], ["Bi", "2b", 0.5, 0.3822, 0.0786]]}}, "notes_on_the_results": {"notes": ["With a gap as narrow as this crystal's, r²SCAN+rVV10 can put the wrong valley lowest, as it does in Ge.", "No moments survive from a start with parallel spins.", "The band gap is direct, at Γ."], "on_the_method": {"known_error": "On compounds with a large volume per atom in our tests, it missed measured formation enthalpies by 0.06 eV per atom and volumes by 1.7% on average. Its competing phases and elements may have used any of our builds. Put on one zero, their energies agreed within 0.13 meV per atom in nine of ten, but about one magnetic run in fifty ended in another state."}}, "run_times": {"relaxation_and_ground_state": ["The learned potential PET-MAD, first guess at the structure, which DFT may not use (12 atoms): 15 s on 4 vCPUs (AMD EPYC).", "r²SCAN+rVV10 single point, 3 runs (12 atoms): from 18 s (32 k-points) to 30 s (108 k-points) on 4 vCPUs (Intel Xeon), summing to 67 s.", "r²SCAN+rVV10 relaxation (12 atoms, 48 k-points, 5 steps): 16 s on 16 vCPUs (Intel Xeon).", "r²SCAN+rVV10 single point with band energies (12 atoms, 60 k-points, bands at 87 k-points): 27 s on 16 vCPUs (Intel Xeon).", "r²SCAN+rVV10 single point with band energies, 2 runs (12 atoms, 60 k-points): 27 s (bands at 7 k-points) and 45 s (bands at 4 k-points) on 4 vCPUs (Intel Xeon).", "r²SCAN+rVV10+SOC single point with band energies, 2 runs (12 atoms, 32 k-points): 18 s (with a search for the band edges over many further k-points) and 27 s (bands at 11 k-points) on 16 vCPUs.", "Together these used 34 vCPU-minutes."]}}